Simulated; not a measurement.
{"material": "amorphous La₀.₉Ti₀.₁O₁.₅₅ on GaN", "family": "amorphous insulators on GaN and silicon carbide", "design": {"channel": "GaN", "host": "La", "guest": "Ti", "share": 0.1, "nitrogen": 0}, "what": "one periodic stack of amorphous La₀.₉Ti₀.₁O₁.₅₅ and GaN(0001), with two interfaces", "formula": "Ga120La34Ti4H18N120O68", "method": "Quenched from the melt with the learned potential PET-MAD, and partly relaxed in r²SCAN with the channel's inner planes held. The barriers use this stack's line-up, HSE06 edges for the channel, and dielectric-dependent PBE0 edges for the vibrating glass. The channel is two mirrored halves, whose backs are capped with hydrogen and face each other across a gap.", "check_against_measurements": {"summary": "Barriers for holes were compared with 18 photoemission values from three groups, mostly of simple oxides on GaN. A change of insulator within one group's values was 0.63 eV off, against 1.03 eV for predicting no change, but among the metal oxides alone it was hardly better than predicting no change. Barriers for electrons failed the same check (1.6 eV off, no better than no change), and oxynitrides, the interface's own dipole and the other properties are unchecked.", "properties": {"barrier for holes": {"bar": "missed, with an error in a change of 0.63 eV, where 0.5 was allowed and predicting no change gives 1.03", "least_change_taken_as_resolved": "0.65 eV"}}, "failed": {"barrier for electrons": "an error in a change of 1.63 eV, against a bar of 0.50 and 1.60 for predicting no change"}}, "known_limit": "Against 12 measured cases on GaN and SiC, ten of this method's conduction edges were within about 0.8 eV, as often high as low. MgO's was about 3 eV too low, and that of an oxide of Al and Ti 1.5 eV too high. So a change in the barrier for electrons between insulators was no better than predicting none.", "caveats": ["By our own rule, a cell is partly crystallised if its cations' strongest Bragg peak is over half a perfect crystal's. Glassy ones have 0.15 to 0.4 of it, and some lie between.", "The hybrid's gaps of these glasses can miss those of real films by about 2 eV either way. Silica's is 9.9 eV against a measured 8.9 (Afanas'ev and Stesmans, 2000), and MgO's barriers on GaN are 2.3 eV for holes and 0.1 for electrons, against a measured 1.2 and 2.8 (Supardan and colleagues, 2019)."], "against_photoemission": "This very pair wasn't compared. In the check's La₂O₃ on GaN, the barrier for holes is 0.97 eV below one group's measured value. This design may miss by another amount.", "quench_ps": 13.8, "partly_crystallised": false, "strongest_bragg_peak_of_the_cations": 0.451, "barriers_ev": {"electrons": 2.038, "holes": -0.079}, "r2scan_gap_at_one_k_point_ev": 1.926, "largest_force_left_ev_angstrom": 0.081, "structure_from_learned_potential": {"lattice_angstrom": [[9.567, 5.524, 0.0], [-9.567, 5.524, 0.0], [0.0, 0.0, 46.703]], "sites_fractional": [["Ga", 0.0006, 0.4982, 0.6011], ["Ga", 0.1717, 0.8318, 0.605], ["Ga", 0.0022, 0.9991, 0.6003], ["Ga", 0.1676, 0.3341, 0.6018], ["Ga", 0.3448, 0.6588, 0.5988], ["Ga", 0.3368, 0.1774, 0.6039], ["Ga", 0.4986, 0.5186, 0.5978], ["Ga", 0.6672, 0.8407, 0.6025], ["Ga", 0.4979, 0.0015, 0.6016], ["Ga", 0.6674, 0.3354, 0.6008], ["Ga", 0.8296, 0.6635, 0.6013], ["Ga", 0.8349, 0.1657, 0.5864], ["N", 0.1732, 0.6641, 0.5893], ["N", 0.3331, 0.006, 0.5893], ["N", 0.168, 0.1682, 0.5879], ["N", 0.3248, 0.4901, 0.5833], ["N", 0.5005, 0.8373, 0.587], ["N", 0.5035, 0.3451, 0.5887], ["N", 0.6712, 0.6775, 0.5865], ["N", 0.8355, 0.998, 0.5852], ["N", 0.6651, 0.1657, 0.5857], ["N", 0.8359, 0.5002, 0.5871], ["N", 0.0029, 0.8296, 0.5888], ["N", 0.003, 0.3345, 0.586], ["Ga", 0.1681, 0.6675, 0.5461], ["Ga", 0.3321, 0.0006, 0.5465], ["Ga", 0.1677, 0.1674, 0.5458], ["Ga", 0.3322, 0.4987, 0.5431], ["Ga", 0.5006, 0.8343, 0.5452], ["Ga", 0.4994, 0.3343, 0.5458], ["Ga", 0.6679, 0.6683, 0.5449], ["Ga", 0.8334, 0.9947, 0.5433], ["Ga", 0.6619, 0.1663, 0.5434], ["Ga", 0.8336, 0.5002, 0.5453], ["Ga", 0.001, 0.8321, 0.5462], ["Ga", 0.0055, 0.3383, 0.5435], ["N", 0.0, 0.5, 0.5315], ["N", 0.1667, 0.8333, 0.5315], ["N", 0.0, 0.0, 0.5315], ["N", 0.1667, 0.3333, 0.5315], ["N", 0.3333, 0.6667, 0.5315], ["N", 0.3333, 0.1667, 0.5315], ["N", 0.5, 0.5, 0.5315], ["N", 0.6667, 0.8333, 0.5315], ["N", 0.5, 0.0, 0.5315], ["N", 0.6667, 0.3333, 0.5315], ["N", 0.8333, 0.6667, 0.5315], ["N", 0.8333, 0.1667, 0.5315], ["Ga", 0.0, 0.5, 0.4895], ["Ga", 0.1667, 0.8333, 0.4895], ["Ga", 0.0, 0.0, 0.4895], ["Ga", 0.1667, 0.3333, 0.4895], ["Ga", 0.3333, 0.6667, 0.4895], ["Ga", 0.3333, 0.1667, 0.4895], ["Ga", 0.5, 0.5, 0.4895], ["Ga", 0.6667, 0.8333, 0.4895], ["Ga", 0.5, 0.0, 0.4895], ["Ga", 0.6667, 0.3333, 0.4895], ["Ga", 0.8333, 0.6667, 0.4895], ["Ga", 0.8333, 0.1667, 0.4895], ["N", 0.1667, 0.6667, 0.4758], ["N", 0.3333, 1.0, 0.4758], ["N", 0.1667, 0.1667, 0.4758], ["N", 0.3333, 0.5, 0.4758], ["N", 0.5, 0.8333, 0.4758], ["N", 0.5, 0.3333, 0.4758], ["N", 0.6667, 0.6667, 0.4758], ["N", 0.8333, 1.0, 0.4758], ["N", 0.6667, 0.1667, 0.4758], ["N", 0.8333, 0.5, 0.4758], ["N", 0.0, 0.8333, 0.4758], ["N", 1.0, 0.3333, 0.4758], ["Ga", 0.1667, 0.6667, 0.4339], ["Ga", 0.3333, 1.0, 0.4339], ["Ga", 0.1667, 0.1667, 0.4339], ["Ga", 0.3333, 0.5, 0.4339], ["Ga", 0.5, 0.8333, 0.4339], ["Ga", 0.5, 0.3333, 0.4339], ["Ga", 0.6667, 0.6667, 0.4339], ["Ga", 0.8333, 1.0, 0.4339], ["Ga", 0.6667, 0.1667, 0.4339], ["Ga", 0.8333, 0.5, 0.4339], ["Ga", 0.0, 0.8333, 0.4339], ["Ga", 1.0, 0.3333, 0.4339], ["N", 0.0, 0.5, 0.4202], ["N", 0.1667, 0.8333, 0.4202], ["N", 0.0, 0.0, 0.4202], ["N", 0.1667, 0.3333, 0.4202], ["N", 0.3333, 0.6667, 0.4202], ["N", 0.3333, 0.1667, 0.4202], ["N", 0.5, 0.5, 0.4202], ["N", 0.6667, 0.8333, 0.4202], ["N", 0.5, 0.0, 0.4202], ["N", 0.6667, 0.3333, 0.4202], ["N", 0.8333, 0.6667, 0.4202], ["N", 0.8333, 0.1667, 0.4202], ["Ga", 0.0, 0.5, 0.3783], ["Ga", 0.1667, 0.8333, 0.3783], ["Ga", 0.0, 0.0, 0.3783], ["Ga", 0.1667, 0.3333, 0.3783], ["Ga", 0.3333, 0.6667, 0.3783], ["Ga", 0.3333, 0.1667, 0.3783], ["Ga", 0.5, 0.5, 0.3783], ["Ga", 0.6667, 0.8333, 0.3783], ["Ga", 0.5, 0.0, 0.3783], ["Ga", 0.6667, 0.3333, 0.3783], ["Ga", 0.8333, 0.6667, 0.3783], ["Ga", 0.8333, 0.1667, 0.3783], ["N", 0.1667, 0.6667, 0.3646], ["N", 0.3333, 1.0, 0.3646], ["N", 0.1667, 0.1667, 0.3646], ["N", 0.3333, 0.5, 0.3646], ["N", 0.5, 0.8333, 0.3646], ["N", 0.5, 0.3333, 0.3646], ["N", 0.6667, 0.6667, 0.3646], ["N", 0.8333, 1.0, 0.3646], ["N", 0.6667, 0.1667, 0.3646], ["N", 0.8333, 0.5, 0.3646], ["N", 0.0, 0.8333, 0.3646], ["N", 1.0, 0.3333, 0.3646], ["H", 0.3333, 1.0, 0.3428], ["H", 0.1667, 0.1667, 0.3428], ["H", 0.3333, 0.5, 0.3428], ["H", 0.5, 0.8333, 0.3428], ["H", 0.6667, 0.6667, 0.3428], ["H", 0.6667, 0.1667, 0.3428], ["H", 0.8333, 0.5, 0.3428], ["H", 0.0, 0.8333, 0.3428], ["H", 1.0, 0.3333, 0.3428], ["Ga", 0.0016, 0.4925, 0.9998], ["Ga", 0.1685, 0.8263, 0.9989], ["Ga", 0.9933, 0.0029, 0.9986], ["Ga", 0.1655, 0.3292, 0.0102], ["Ga", 0.327, 0.6564, 0.0001], ["Ga", 0.3268, 0.1573, 0.9988], ["Ga", 0.4939, 0.4881, 0.9999], ["Ga", 0.656, 0.8251, 0.9997], ["Ga", 0.4971, 0.9955, 0.9974], ["Ga", 0.6663, 0.3357, 0.9983], ["Ga", 0.8369, 0.6658, 0.9988], ["Ga", 0.8295, 0.163, 0.009], ["N", 0.1629, 0.659, 0.0142], ["N", 0.3327, 0.9949, 0.0131], ["N", 0.163, 0.1607, 0.0143], ["N", 0.3333, 0.4952, 0.0156], ["N", 0.4924, 0.8282, 0.0133], ["N", 0.4956, 0.3239, 0.0135], ["N", 0.664, 0.6603, 0.0121], ["N", 0.8244, 0.9925, 0.0144], ["N", 0.6631, 0.1657, 0.0128], ["N", 0.8351, 0.4982, 0.0129], ["N", 0.0016, 0.8368, 0.0119], ["N", 0.9977, 0.327, 0.0167], ["Ga", 0.1665, 0.6665, 0.0556], ["Ga", 0.3333, 0.9988, 0.0549], ["Ga", 0.1668, 0.1631, 0.0567], ["Ga", 0.3363, 0.5025, 0.0573], ["Ga", 0.499, 0.8334, 0.0552], ["Ga", 0.4993, 0.3319, 0.0552], ["Ga", 0.6669, 0.6657, 0.0549], ["Ga", 0.8325, 0.9967, 0.0567], ["Ga", 0.6629, 0.1665, 0.056], ["Ga", 0.8334, 0.5, 0.055], ["Ga", 0.0007, 0.8333, 0.0546], ["Ga", 0.9996, 0.3347, 0.0586], ["N", 0.0, 0.5, 0.0693], ["N", 0.1667, 0.8333, 0.0693], ["N", 0.0, 0.0, 0.0693], ["N", 0.1667, 0.3333, 0.0693], ["N", 0.3333, 0.6667, 0.0693], ["N", 0.3333, 0.1667, 0.0693], ["N", 0.5, 0.5, 0.0693], ["N", 0.6667, 0.8333, 0.0693], ["N", 0.5, 0.0, 0.0693], ["N", 0.6667, 0.3333, 0.0693], ["N", 0.8333, 0.6667, 0.0693], ["N", 0.8333, 0.1667, 0.0693], ["Ga", 0.0, 0.5, 0.1112], ["Ga", 0.1667, 0.8333, 0.1112], ["Ga", 0.0, 0.0, 0.1112], ["Ga", 0.1667, 0.3333, 0.1112], ["Ga", 0.3333, 0.6667, 0.1112], ["Ga", 0.3333, 0.1667, 0.1112], ["Ga", 0.5, 0.5, 0.1112], ["Ga", 0.6667, 0.8333, 0.1112], ["Ga", 0.5, 0.0, 0.1112], ["Ga", 0.6667, 0.3333, 0.1112], ["Ga", 0.8333, 0.6667, 0.1112], ["Ga", 0.8333, 0.1667, 0.1112], ["N", 0.1667, 0.6667, 0.1249], ["N", 0.3333, 1.0, 0.1249], ["N", 0.1667, 0.1667, 0.1249], ["N", 0.3333, 0.5, 0.1249], ["N", 0.5, 0.8333, 0.1249], ["N", 0.5, 0.3333, 0.1249], ["N", 0.6667, 0.6667, 0.1249], ["N", 0.8333, 1.0, 0.1249], ["N", 0.6667, 0.1667, 0.1249], ["N", 0.8333, 0.5, 0.1249], ["N", 0.0, 0.8333, 0.1249], ["N", 1.0, 0.3333, 0.1249], ["Ga", 0.1667, 0.6667, 0.1668], ["Ga", 0.3333, 1.0, 0.1668], ["Ga", 0.1667, 0.1667, 0.1668], ["Ga", 0.3333, 0.5, 0.1668], ["Ga", 0.5, 0.8333, 0.1668], ["Ga", 0.5, 0.3333, 0.1668], ["Ga", 0.6667, 0.6667, 0.1668], ["Ga", 0.8333, 1.0, 0.1668], ["Ga", 0.6667, 0.1667, 0.1668], ["Ga", 0.8333, 0.5, 0.1668], ["Ga", 0.0, 0.8333, 0.1668], ["Ga", 1.0, 0.3333, 0.1668], ["N", 0.0, 0.5, 0.1805], ["N", 0.1667, 0.8333, 0.1805], ["N", 0.0, 0.0, 0.1805], ["N", 0.1667, 0.3333, 0.1805], ["N", 0.3333, 0.6667, 0.1805], ["N", 0.3333, 0.1667, 0.1805], ["N", 0.5, 0.5, 0.1805], ["N", 0.6667, 0.8333, 0.1805], ["N", 0.5, 0.0, 0.1805], ["N", 0.6667, 0.3333, 0.1805], ["N", 0.8333, 0.6667, 0.1805], ["N", 0.8333, 0.1667, 0.1805], ["Ga", 0.0, 0.5, 0.2224], ["Ga", 0.1667, 0.8333, 0.2224], ["Ga", 0.0, 0.0, 0.2224], ["Ga", 0.1667, 0.3333, 0.2224], ["Ga", 0.3333, 0.6667, 0.2224], ["Ga", 0.3333, 0.1667, 0.2224], ["Ga", 0.5, 0.5, 0.2224], ["Ga", 0.6667, 0.8333, 0.2224], ["Ga", 0.5, 0.0, 0.2224], ["Ga", 0.6667, 0.3333, 0.2224], ["Ga", 0.8333, 0.6667, 0.2224], ["Ga", 0.8333, 0.1667, 0.2224], ["N", 0.1667, 0.6667, 0.2361], ["N", 0.3333, 1.0, 0.2361], ["N", 0.1667, 0.1667, 0.2361], ["N", 0.3333, 0.5, 0.2361], ["N", 0.5, 0.8333, 0.2361], ["N", 0.5, 0.3333, 0.2361], ["N", 0.6667, 0.6667, 0.2361], ["N", 0.8333, 1.0, 0.2361], ["N", 0.6667, 0.1667, 0.2361], ["N", 0.8333, 0.5, 0.2361], ["N", 0.0, 0.8333, 0.2361], ["N", 1.0, 0.3333, 0.2361], ["H", 0.3333, 1.0, 0.258], ["H", 0.1667, 0.1667, 0.258], ["H", 0.3333, 0.5, 0.258], ["H", 0.5, 0.8333, 0.258], ["H", 0.6667, 0.6667, 0.258], ["H", 0.6667, 0.1667, 0.258], ["H", 0.8333, 0.5, 0.258], ["H", 0.0, 0.8333, 0.258], ["H", 1.0, 0.3333, 0.258], ["O", 0.8395, 0.1858, 0.7887], ["O", 0.1729, 0.8069, 0.9599], ["O", 0.3109, 0.6099, 0.9624], ["O", 0.9412, 0.6134, 0.7943], ["La", 0.7781, 0.1577, 0.6508], ["La", 0.2501, 0.5065, 0.8634], ["O", 0.2717, 0.7352, 0.8545], ["La", 0.5329, 0.3675, 0.7416], ["O", 0.7703, 0.7028, 0.8407], ["O", 0.7755, 0.247, 0.9118], ["O", 0.0315, 0.4159, 0.8352], ["La", 0.1322, 0.1624, 0.6719], ["O", 0.8074, 0.8765, 0.9088], ["O", 0.5907, 0.8785, 0.8302], ["O", 0.6675, 0.3482, 0.959], ["O", 0.456, 0.6259, 0.6285], ["O", 0.898, 0.0697, 0.8388], ["O", 0.2052, 0.0211, 0.6966], ["La", 0.9202, 0.6191, 0.7449], ["O", 0.1865, 0.8144, 0.6436], ["La", 0.2581, 0.5045, 0.7376], ["La", 0.3529, 0.1552, 0.8004], ["O", 0.7662, 0.894, 0.7896], ["O", 0.9601, 0.8467, 0.7553], ["Ti", 0.0912, 0.4484, 0.6697], ["O", 0.3448, 0.2136, 0.6431], ["La", 0.7141, 0.8178, 0.7393], ["O", 0.9599, 0.694, 0.9005], ["O", 0.2424, 0.9066, 0.8991], ["O", 0.07, 0.2756, 0.7498], ["La", 0.7549, 0.0253, 0.9328], ["O", 0.7938, 0.454, 0.8572], ["O", 0.5683, 0.3635, 0.8096], ["La", 0.0432, 0.8849, 0.9371], ["O", 0.9735, 0.0293, 0.9604], ["O", 0.7833, 0.6303, 0.6395], ["O", 0.7646, 0.3724, 0.7523], ["O", 0.6717, 0.5969, 0.7584], ["O", 0.1797, 0.7077, 0.7488], ["La", 0.8884, 0.4774, 0.9312], ["La", 0.7986, 0.4748, 0.6725], ["La", 0.5004, 0.5892, 0.7945], ["O", 0.6815, 0.5738, 0.8905], ["O", 0.9886, 0.2688, 0.682], ["La", 0.8377, 0.2095, 0.7327], ["O", 0.5634, 0.9215, 0.8974], ["O", 0.5112, 0.007, 0.9577], ["O", 0.9891, 0.0062, 0.639], ["O", 0.8518, 0.6742, 0.9589], ["O", 0.671, 0.298, 0.6386], ["O", 0.3955, 0.1232, 0.7522], ["La", 0.1545, 0.7868, 0.6909], ["O", 0.7012, 0.1966, 0.6896], ["O", 0.4123, 0.5955, 0.9075], ["La", 0.1733, 0.6851, 0.8054], ["O", 0.6914, 0.1533, 0.8358], ["Ti", 0.8447, 0.6316, 0.8661], ["La", 0.782, 0.3688, 0.8046], ["O", 0.1165, 0.0734, 0.7931], ["La", 0.8283, 0.8232, 0.6695], ["La", 0.0992, 0.2862, 0.8002], ["O", 0.6386, 0.8253, 0.9605], ["La", 0.8787, 0.2597, 0.8682], ["La", 0.6353, 0.7779, 0.8702], ["La", 0.1768, 0.1378, 0.8725], ["La", 0.4582, 0.132, 0.6757], ["O", 0.3065, 0.3505, 0.7068], ["O", 0.3794, 0.1363, 0.8521], ["La", 0.6448, 0.6427, 0.9355], ["O", 0.5978, 0.7056, 0.6902], ["O", 0.3987, 0.9083, 0.6993], ["La", 0.2651, 0.4013, 0.9345], ["O", 0.4724, 0.569, 0.8463], ["O", 0.2542, 0.5347, 0.7954], ["O", 0.3488, 0.9289, 0.8028], ["O", 0.656, 0.9949, 0.7405], ["O", 0.2734, 0.5769, 0.6824], ["O", 0.918, 0.0039, 0.7079], ["O", 0.1842, 0.3672, 0.641], ["La", 0.5214, 0.39, 0.8582], ["O", 0.1358, 0.597, 0.9013], ["La", 0.4634, 0.9763, 0.8512], ["La", 0.4401, 0.4727, 0.6695], ["Ti", 0.7575, 0.0282, 0.8133], ["La", 0.3616, 0.7817, 0.9309], ["La", 0.4729, 0.799, 0.6667], ["O", 0.4654, 0.7005, 0.7533], ["La", 0.1158, 0.0721, 0.7401], ["O", 0.6947, 0.9035, 0.6404], ["O", 0.3634, 0.2797, 0.9022], ["O", 0.0005, 0.4322, 0.9635], ["Ti", 0.1383, 0.7417, 0.8804], ["O", 0.2972, 0.1343, 0.96], ["O", 0.2555, 0.2979, 0.8397], ["La", 0.4241, 0.9128, 0.7509], ["O", 0.3619, 0.3769, 0.771], ["O", 0.0352, 0.7527, 0.8486], ["O", 0.5187, 0.0099, 0.6411], ["O", 0.9782, 0.454, 0.6401], ["La", 0.9364, 0.8401, 0.8046], ["O", 0.572, 0.3811, 0.6912], ["O", 0.1043, 0.2897, 0.8923], ["La", 0.4824, 0.187, 0.9327], ["O", 0.0127, 0.5126, 0.6972], ["O", 0.9038, 0.6968, 0.6975], ["O", 0.4672, 0.4605, 0.961]]}, "structure_after_r2scan": {"lattice_angstrom": [[9.567, 5.524, 0.0], [-9.567, 5.524, 0.0], [0.0, 0.0, 46.703]], "sites_fractional": [["Ga", 0.9999, 0.4996, 0.6012], ["Ga", 0.1735, 0.8319, 0.6047], ["Ga", 0.0027, 0.9998, 0.6003], ["Ga", 0.1683, 0.3365, 0.6018], ["Ga", 0.3439, 0.6597, 0.5992], ["Ga", 0.3367, 0.1796, 0.6041], ["Ga", 0.4992, 0.5199, 0.5983], ["Ga", 0.6652, 0.8412, 0.6028], ["Ga", 0.4981, 0.0043, 0.6022], ["Ga", 0.6677, 0.3381, 0.6012], ["Ga", 0.8297, 0.6657, 0.6015], ["Ga", 0.8352, 0.1657, 0.5878], ["N", 0.1725, 0.6638, 0.5886], ["N", 0.3334, 0.008, 0.5891], ["N", 0.168, 0.17, 0.5877], ["N", 0.326, 0.4921, 0.5834], ["N", 0.4993, 0.8391, 0.5871], ["N", 0.5036, 0.3464, 0.5884], ["N", 0.6711, 0.679, 0.5864], ["N", 0.8356, 0.9983, 0.5851], ["N", 0.6661, 0.1679, 0.586], ["N", 0.8358, 0.5022, 0.587], ["N", 0.0042, 0.8305, 0.5887], ["N", 0.0024, 0.3355, 0.5861], ["Ga", 0.168, 0.6673, 0.5463], ["Ga", 0.3322, 0.0011, 0.5468], ["Ga", 0.1678, 0.1678, 0.5461], ["Ga", 0.3323, 0.4989, 0.5434], ["Ga", 0.5004, 0.8346, 0.5456], ["Ga", 0.4994, 0.3347, 0.5461], ["Ga", 0.6679, 0.6686, 0.5452], ["Ga", 0.8334, 0.9954, 0.5437], ["Ga", 0.6624, 0.1664, 0.5441], ["Ga", 0.8336, 0.5006, 0.5456], ["Ga", 0.0011, 0.8321, 0.5465], ["Ga", 0.0049, 0.3379, 0.544], ["N", 0.0, 0.5, 0.5315], ["N", 0.1667, 0.8333, 0.5315], ["N", 0.0, 0.0, 0.5315], ["N", 0.1667, 0.3333, 0.5315], ["N", 0.3333, 0.6667, 0.5315], ["N", 0.3333, 0.1667, 0.5315], ["N", 0.5, 0.5, 0.5315], ["N", 0.6667, 0.8333, 0.5315], ["N", 0.5, 0.0, 0.5315], ["N", 0.6667, 0.3333, 0.5315], ["N", 0.8333, 0.6667, 0.5315], ["N", 0.8333, 0.1667, 0.5315], ["Ga", 0.0, 0.5, 0.4895], ["Ga", 0.1667, 0.8333, 0.4895], ["Ga", 0.0, 0.0, 0.4895], ["Ga", 0.1667, 0.3333, 0.4895], ["Ga", 0.3333, 0.6667, 0.4895], ["Ga", 0.3333, 0.1667, 0.4895], ["Ga", 0.5, 0.5, 0.4895], ["Ga", 0.6667, 0.8333, 0.4895], ["Ga", 0.5, 0.0, 0.4895], ["Ga", 0.6667, 0.3333, 0.4895], ["Ga", 0.8333, 0.6667, 0.4895], ["Ga", 0.8333, 0.1667, 0.4895], ["N", 0.1667, 0.6667, 0.4758], ["N", 0.3333, 1.0, 0.4758], ["N", 0.1667, 0.1667, 0.4758], ["N", 0.3333, 0.5, 0.4758], ["N", 0.5, 0.8333, 0.4758], ["N", 0.5, 0.3333, 0.4758], ["N", 0.6667, 0.6667, 0.4758], ["N", 0.8333, 1.0, 0.4758], ["N", 0.6667, 0.1667, 0.4758], ["N", 0.8333, 0.5, 0.4758], ["N", 0.0, 0.8333, 0.4758], ["N", 1.0, 0.3333, 0.4758], ["Ga", 0.1667, 0.6667, 0.4339], ["Ga", 0.3333, 1.0, 0.4339], ["Ga", 0.1667, 0.1667, 0.4339], ["Ga", 0.3333, 0.5, 0.4339], ["Ga", 0.5, 0.8333, 0.4339], ["Ga", 0.5, 0.3333, 0.4339], ["Ga", 0.6667, 0.6667, 0.4339], ["Ga", 0.8333, 1.0, 0.4339], ["Ga", 0.6667, 0.1667, 0.4339], ["Ga", 0.8333, 0.5, 0.4339], ["Ga", 0.0, 0.8333, 0.4339], ["Ga", 1.0, 0.3333, 0.4339], ["N", 0.0, 0.5, 0.4202], ["N", 0.1667, 0.8333, 0.4202], ["N", 0.0, 0.0, 0.4202], ["N", 0.1667, 0.3333, 0.4202], ["N", 0.3333, 0.6667, 0.4202], ["N", 0.3333, 0.1667, 0.4202], ["N", 0.5, 0.5, 0.4202], ["N", 0.6667, 0.8333, 0.4202], ["N", 0.5, 0.0, 0.4202], ["N", 0.6667, 0.3333, 0.4202], ["N", 0.8333, 0.6667, 0.4202], ["N", 0.8333, 0.1667, 0.4202], ["Ga", 0.0, 0.5, 0.3783], ["Ga", 0.1667, 0.8333, 0.3783], ["Ga", 0.0, 0.0, 0.3783], ["Ga", 0.1667, 0.3333, 0.3783], ["Ga", 0.3333, 0.6667, 0.3783], ["Ga", 0.3333, 0.1667, 0.3783], ["Ga", 0.5, 0.5, 0.3783], ["Ga", 0.6667, 0.8333, 0.3783], ["Ga", 0.5, 0.0, 0.3783], ["Ga", 0.6667, 0.3333, 0.3783], ["Ga", 0.8333, 0.6667, 0.3783], ["Ga", 0.8333, 0.1667, 0.3783], ["N", 0.1667, 0.6667, 0.3646], ["N", 0.3333, 1.0, 0.3646], ["N", 0.1667, 0.1667, 0.3646], ["N", 0.3333, 0.5, 0.3646], ["N", 0.5, 0.8333, 0.3646], ["N", 0.5, 0.3333, 0.3646], ["N", 0.6667, 0.6667, 0.3646], ["N", 0.8333, 1.0, 0.3646], ["N", 0.6667, 0.1667, 0.3646], ["N", 0.8333, 0.5, 0.3646], ["N", 0.0, 0.8333, 0.3646], ["N", 1.0, 0.3333, 0.3646], ["H", 0.3333, 1.0, 0.3428], ["H", 0.1667, 0.1667, 0.3428], ["H", 0.3333, 0.5, 0.3428], ["H", 0.5, 0.8333, 0.3428], ["H", 0.6667, 0.6667, 0.3428], ["H", 0.6667, 0.1667, 0.3428], ["H", 0.8333, 0.5, 0.3428], ["H", 0.0, 0.8333, 0.3428], ["H", 1.0, 0.3333, 0.3428], ["Ga", 0.0037, 0.4947, 0.9997], ["Ga", 0.1691, 0.8286, 0.9988], ["Ga", 0.9949, 0.0046, 0.9989], ["Ga", 0.1662, 0.3314, 0.0089], ["Ga", 0.3285, 0.6604, 0.9997], ["Ga", 0.3281, 0.1592, 0.9985], ["Ga", 0.4944, 0.4903, 0.9991], ["Ga", 0.6574, 0.829, 0.9991], ["Ga", 0.4982, 0.9991, 0.9974], ["Ga", 0.6684, 0.3392, 0.9978], ["Ga", 0.839, 0.6689, 0.9985], ["Ga", 0.8318, 0.1663, 0.0081], ["N", 0.1642, 0.6615, 0.0143], ["N", 0.3335, 0.997, 0.0135], ["N", 0.1649, 0.1637, 0.0144], ["N", 0.3338, 0.4975, 0.0152], ["N", 0.4941, 0.8315, 0.0134], ["N", 0.4969, 0.3265, 0.0133], ["N", 0.665, 0.663, 0.012], ["N", 0.8257, 0.9954, 0.0145], ["N", 0.6653, 0.169, 0.0129], ["N", 0.8372, 0.501, 0.013], ["N", 0.0029, 0.839, 0.0125], ["N", 0.9993, 0.3291, 0.0169], ["Ga", 0.1666, 0.6667, 0.0554], ["Ga", 0.3333, 0.9991, 0.0547], ["Ga", 0.1671, 0.164, 0.0563], ["Ga", 0.3361, 0.5024, 0.0567], ["Ga", 0.4991, 0.8337, 0.0548], ["Ga", 0.4994, 0.3322, 0.0548], ["Ga", 0.6669, 0.666, 0.0544], ["Ga", 0.8323, 0.9972, 0.0563], ["Ga", 0.6632, 0.1669, 0.0556], ["Ga", 0.8336, 0.5005, 0.0547], ["Ga", 0.0008, 0.8336, 0.0545], ["Ga", 0.9999, 0.3347, 0.0582], ["N", 0.0, 0.5, 0.0693], ["N", 0.1667, 0.8333, 0.0693], ["N", 0.0, 0.0, 0.0693], ["N", 0.1667, 0.3333, 0.0693], ["N", 0.3333, 0.6667, 0.0693], ["N", 0.3333, 0.1667, 0.0693], ["N", 0.5, 0.5, 0.0693], ["N", 0.6667, 0.8333, 0.0693], ["N", 0.5, 0.0, 0.0693], ["N", 0.6667, 0.3333, 0.0693], ["N", 0.8333, 0.6667, 0.0693], ["N", 0.8333, 0.1667, 0.0693], ["Ga", 0.0, 0.5, 0.1112], ["Ga", 0.1667, 0.8333, 0.1112], ["Ga", 0.0, 0.0, 0.1112], ["Ga", 0.1667, 0.3333, 0.1112], ["Ga", 0.3333, 0.6667, 0.1112], ["Ga", 0.3333, 0.1667, 0.1112], ["Ga", 0.5, 0.5, 0.1112], ["Ga", 0.6667, 0.8333, 0.1112], ["Ga", 0.5, 0.0, 0.1112], ["Ga", 0.6667, 0.3333, 0.1112], ["Ga", 0.8333, 0.6667, 0.1112], ["Ga", 0.8333, 0.1667, 0.1112], ["N", 0.1667, 0.6667, 0.1249], ["N", 0.3333, 1.0, 0.1249], ["N", 0.1667, 0.1667, 0.1249], ["N", 0.3333, 0.5, 0.1249], ["N", 0.5, 0.8333, 0.1249], ["N", 0.5, 0.3333, 0.1249], ["N", 0.6667, 0.6667, 0.1249], ["N", 0.8333, 1.0, 0.1249], ["N", 0.6667, 0.1667, 0.1249], ["N", 0.8333, 0.5, 0.1249], ["N", 0.0, 0.8333, 0.1249], ["N", 1.0, 0.3333, 0.1249], ["Ga", 0.1667, 0.6667, 0.1668], ["Ga", 0.3333, 1.0, 0.1668], ["Ga", 0.1667, 0.1667, 0.1668], ["Ga", 0.3333, 0.5, 0.1668], ["Ga", 0.5, 0.8333, 0.1668], ["Ga", 0.5, 0.3333, 0.1668], ["Ga", 0.6667, 0.6667, 0.1668], ["Ga", 0.8333, 1.0, 0.1668], ["Ga", 0.6667, 0.1667, 0.1668], ["Ga", 0.8333, 0.5, 0.1668], ["Ga", 0.0, 0.8333, 0.1668], ["Ga", 1.0, 0.3333, 0.1668], ["N", 0.0, 0.5, 0.1805], ["N", 0.1667, 0.8333, 0.1805], ["N", 0.0, 0.0, 0.1805], ["N", 0.1667, 0.3333, 0.1805], ["N", 0.3333, 0.6667, 0.1805], ["N", 0.3333, 0.1667, 0.1805], ["N", 0.5, 0.5, 0.1805], ["N", 0.6667, 0.8333, 0.1805], ["N", 0.5, 0.0, 0.1805], ["N", 0.6667, 0.3333, 0.1805], ["N", 0.8333, 0.6667, 0.1805], ["N", 0.8333, 0.1667, 0.1805], ["Ga", 0.0, 0.5, 0.2224], ["Ga", 0.1667, 0.8333, 0.2224], ["Ga", 0.0, 0.0, 0.2224], ["Ga", 0.1667, 0.3333, 0.2224], ["Ga", 0.3333, 0.6667, 0.2224], ["Ga", 0.3333, 0.1667, 0.2224], ["Ga", 0.5, 0.5, 0.2224], ["Ga", 0.6667, 0.8333, 0.2224], ["Ga", 0.5, 0.0, 0.2224], ["Ga", 0.6667, 0.3333, 0.2224], ["Ga", 0.8333, 0.6667, 0.2224], ["Ga", 0.8333, 0.1667, 0.2224], ["N", 0.1667, 0.6667, 0.2361], ["N", 0.3333, 1.0, 0.2361], ["N", 0.1667, 0.1667, 0.2361], ["N", 0.3333, 0.5, 0.2361], ["N", 0.5, 0.8333, 0.2361], ["N", 0.5, 0.3333, 0.2361], ["N", 0.6667, 0.6667, 0.2361], ["N", 0.8333, 1.0, 0.2361], ["N", 0.6667, 0.1667, 0.2361], ["N", 0.8333, 0.5, 0.2361], ["N", 0.0, 0.8333, 0.2361], ["N", 1.0, 0.3333, 0.2361], ["H", 0.3333, 1.0, 0.258], ["H", 0.1667, 0.1667, 0.258], ["H", 0.3333, 0.5, 0.258], ["H", 0.5, 0.8333, 0.258], ["H", 0.6667, 0.6667, 0.258], ["H", 0.6667, 0.1667, 0.258], ["H", 0.8333, 0.5, 0.258], ["H", 0.0, 0.8333, 0.258], ["H", 1.0, 0.3333, 0.258], ["O", 0.8493, 0.2, 0.7882], ["O", 0.1724, 0.8103, 0.9602], ["O", 0.3147, 0.6219, 0.9621], ["O", 0.9496, 0.6307, 0.7945], ["La", 0.7754, 0.1649, 0.6524], ["La", 0.2634, 0.5212, 0.8601], ["O", 0.2866, 0.7501, 0.8556], ["La", 0.5447, 0.3831, 0.7433], ["O", 0.7893, 0.726, 0.8417], ["O", 0.794, 0.2638, 0.9123], ["O", 0.0333, 0.4301, 0.8343], ["La", 0.1279, 0.1689, 0.6719], ["O", 0.8231, 0.8939, 0.909], ["O", 0.6048, 0.8916, 0.8307], ["O", 0.6713, 0.357, 0.9589], ["O", 0.4582, 0.6301, 0.6284], ["O", 0.9148, 0.0878, 0.8376], ["O", 0.2071, 0.0292, 0.6951], ["La", 0.9315, 0.6345, 0.7454], ["O", 0.1976, 0.809, 0.6424], ["La", 0.269, 0.5201, 0.7376], ["La", 0.3629, 0.1661, 0.8014], ["O", 0.7763, 0.9075, 0.7896], ["O", 0.9775, 0.8657, 0.7544], ["Ti", 0.0925, 0.4574, 0.6696], ["O", 0.3453, 0.2215, 0.6426], ["La", 0.7236, 0.8348, 0.7399], ["O", 0.972, 0.7067, 0.9011], ["O", 0.2571, 0.9149, 0.9006], ["O", 0.0796, 0.2967, 0.7499], ["La", 0.7689, 0.0396, 0.9322], ["O", 0.8007, 0.4674, 0.8571], ["O", 0.5769, 0.3776, 0.8087], ["La", 0.0528, 0.896, 0.9364], ["O", 0.9783, 0.0354, 0.9612], ["O", 0.7829, 0.6361, 0.6393], ["O", 0.7747, 0.3886, 0.7524], ["O", 0.6857, 0.6148, 0.7583], ["O", 0.1879, 0.7065, 0.7508], ["La", 0.8996, 0.4892, 0.931], ["La", 0.7996, 0.4831, 0.6732], ["La", 0.5146, 0.6087, 0.7956], ["O", 0.6952, 0.5876, 0.8912], ["O", 0.9876, 0.2797, 0.6823], ["La", 0.8453, 0.2243, 0.7334], ["O", 0.5794, 0.9409, 0.8978], ["O", 0.5141, 0.0166, 0.9582], ["O", 0.9904, 0.0051, 0.6387], ["O", 0.8571, 0.6813, 0.9592], ["O", 0.6703, 0.3059, 0.6389], ["O", 0.3911, 0.1343, 0.7515], ["La", 0.1544, 0.7965, 0.6897], ["O", 0.7008, 0.2078, 0.6905], ["O", 0.4289, 0.6168, 0.9074], ["La", 0.181, 0.6983, 0.8063], ["O", 0.7042, 0.1656, 0.8354], ["Ti", 0.8583, 0.6468, 0.8663], ["La", 0.794, 0.3851, 0.8051], ["O", 0.1299, 0.0914, 0.7923], ["La", 0.8247, 0.8298, 0.67], ["La", 0.1071, 0.2991, 0.8], ["O", 0.6431, 0.8349, 0.9602], ["La", 0.8925, 0.2738, 0.8679], ["La", 0.6477, 0.7903, 0.8706], ["La", 0.187, 0.151, 0.8721], ["La", 0.4572, 0.1434, 0.6772], ["O", 0.2985, 0.3473, 0.7057], ["O", 0.3932, 0.149, 0.8532], ["La", 0.6515, 0.6513, 0.9356], ["O", 0.595, 0.7142, 0.6903], ["O", 0.3966, 0.9146, 0.6995], ["La", 0.2706, 0.4221, 0.9319], ["O", 0.4893, 0.581, 0.8469], ["O", 0.2739, 0.5526, 0.8025], ["O", 0.3603, 0.9438, 0.803], ["O", 0.6611, 0.0093, 0.7411], ["O", 0.2768, 0.5833, 0.6824], ["O", 0.9195, 0.0149, 0.706], ["O", 0.1812, 0.3736, 0.6405], ["La", 0.5355, 0.4033, 0.8586], ["O", 0.143, 0.6022, 0.9014], ["La", 0.476, 0.9891, 0.8516], ["La", 0.4405, 0.4805, 0.6706], ["Ti", 0.7691, 0.0444, 0.8134], ["La", 0.3775, 0.7978, 0.9301], ["La", 0.4705, 0.8068, 0.6668], ["O", 0.4727, 0.7174, 0.7546], ["La", 0.1359, 0.0949, 0.7401], ["O", 0.6941, 0.9121, 0.6398], ["O", 0.3729, 0.2958, 0.9026], ["O", 0.0039, 0.4309, 0.964], ["Ti", 0.1502, 0.7511, 0.8812], ["O", 0.2986, 0.1341, 0.96], ["O", 0.2682, 0.3082, 0.8389], ["La", 0.4285, 0.9214, 0.7515], ["O", 0.3708, 0.4017, 0.7692], ["O", 0.0494, 0.7634, 0.8492], ["O", 0.5157, 0.0183, 0.6414], ["O", 0.9759, 0.4589, 0.64], ["La", 0.9479, 0.8586, 0.804], ["O", 0.5746, 0.3918, 0.6921], ["O", 0.1154, 0.3047, 0.891], ["La", 0.4842, 0.1966, 0.9321], ["O", 0.0174, 0.527, 0.6965], ["O", 0.9053, 0.7062, 0.6968], ["O", 0.468, 0.4668, 0.9606]]}, "definitions": "The barrier for holes is the channel's valence edge less the insulator's, and that for electrons is the insulator's conduction edge less the channel's. By our own rule, the glass's valence edge passes over one filled level for every 20 anions, which in oxides usually puts it 0.2 to 0.7 eV under the highest, and with nitrogen can put it further. Its conduction edge passes over up to as many empty levels that are spread over fewer than ten atoms.", "run_times": ["r²SCAN and HSE06 on the channel's crystal (4 atoms): 11 s on 16 vCPUs (Intel Xeon).", "melt, quench and vibrations of the glass with PET-MAD, 6 runs (92 atoms): 1,781 to 1,910 s each on 4 vCPUs (AMD EPYC).", "r²SCAN relaxation of the glass in the DFT code, 6 runs (92 atoms): 167 to 620 s each on 16 vCPUs (AMD EPYC).", "levels of the glass in the DFT code, once with HSE06 and twice with dielectric-dependent PBE0, 6 runs (92 atoms): 241 to 458 s each on 16 vCPUs (AMD EPYC, Intel Xeon).", "melt and quench of the insulator on the channel with PET-MAD, 10 runs (274 atoms): 964 to 1,993 s each on 16 vCPUs (AMD EPYC).", "r²SCAN relaxation of the stack in the DFT code, 10 runs (364 atoms): 532 to 1,155 s each on 16 vCPUs (AMD EPYC, Intel Xeon)."]}